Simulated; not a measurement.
{"formula": "ScGa7N8", "space_group": "Cm", "property": "core-level binding energy in X-ray photoemission", "of": {"line": "N 1s"}, "method": {"name": "HSE06 without the valence electrons' spin–orbit coupling, with a core electron taken out of one atom in a supercell of 64 atoms, and the valence electrons relaxed (ΔSCF)", "program": "dft", "known_error": "In our tests without moments, this calculation in HSE06 missed 25 measured lines of B to Ti by 0.45 eV on average, mostly on the low side."}, "notes": ["The hole leaves the supercell charged. The DFT code adds 0.41 eV for its periodic images, with the electrons' permittivity of 5.6 to 5.7 that it gives in r²SCAN.", "Counted from the valence band's top, an energy tells as much of that top as of the atom's charge, and a spectrum that is counted from the Fermi level would lie higher.", "The sites of N are numbered as the structure lists them, and a value without a site is the mean over its atoms.", "The energies are the calculation's own, with no measured line to set their scale. In the supercell, the DFT code's search for a lower state of the electrons was off. Satellites, vibrations and surfaces are left out.", "The remaining notes are on the crystal's structure and ground state.", "The gap in r²SCAN is typically 20 to 30% too narrow, by our tests."], "values": {"binding_energy_from_the_valence_band_top_eV": 394.22, "binding_energy_from_the_valence_band_top_by_site_eV": {"N1": 394.09, "N2": 394.42, "N3": 394.43, "N4": 393.98, "N5": 393.99, "N6": 394.43}, "counted_from": "the valence band's top"}, "structure": {"cell": {"a": 10.434, "b": 6.445, "c": 7.64, "beta": 133}, "sites": [["Sc", "2a", 0, 0, 0], ["Ga", "2a", 0.0884, 0, 0.6671], ["Ga", "2a", 0.504, 0, 0.0043], ["Ga", "2a", 0.5812, 0, 0.6645], ["Ga", "4b", 0.2518, 0.2526, 0.5012], ["Ga", "4b", 0.338, 0.248, 0.1709], ["N", "2a", 0.1984, 0, 0.9997], ["N", "2a", 0.2771, 0, 0.6679], ["N", "2a", 0.6937, 0, 0.0023], ["N", "2a", 0.7623, 0, 0.6538], ["N", "4b", 0.027, 0.2599, 0.1763], ["N", "4b", 0.4406, 0.2518, 0.5021]], "relaxed_in": "r²SCAN", "starting_structure": "an ordered model of a disordered alloy, made by putting other elements into a structure from the Materials Project or the Crystallography Open Database and relaxing it with the learned potential PET-OMat"}, "ground_state": {"method": "r²SCAN", "program": "dft", "energy_above_hull_meV_per_atom": 71, "magnetic_order": "none"}, "notes_on_the_results": {"notes": ["The same calculation in plain r²SCAN gives a mean of 395.23 eV. Part of that difference is the core's own, and alike in all of the element's crystals."]}, "run_times": {"this_property": ["HSE06 single point (16 atoms, 32 k-points): 23 s on 16 vCPUs (AMD EPYC).", "r²SCAN DFPT permittivity and Born charges with their ground state (16 atoms, 100 k-points, further k-points of its own for the field's response): 40 s on 16 vCPUs (AMD EPYC).", "pydefect, image-charge correction: 2 s on 4 vCPUs (Intel Xeon).", "HSE06 ΔSCF core-level binding energy from a ground state and a spin-polarised core-hole run, 6 runs (64 atoms, 8 k-points): 25 to 52 min each on 16 vCPUs (AMD EPYC), summing to 3.8 h.", "r²SCAN single point (16 atoms, 32 k-points): 8 s on 4 vCPUs (AMD EPYC).", "r²SCAN ΔSCF core-level binding energy from a ground state and a spin-polarised core-hole run, 6 runs (64 atoms, 8 k-points): 64 to 99 s each on 16 vCPUs, summing to 7.9 min.", "Together these used 63 vCPU-hours."]}}